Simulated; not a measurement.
{"material": "amorphous SiO₂/largely crystalline HfO₂ with an oxide layer of 75% Yb and 25% Mg", "family": "dipole layers between amorphous silica and largely crystalline hafnia", "design": {"dopant": "Mg", "codopant": "Yb", "share": 75}, "added_cations_1e14_per_cm2": {"Mg": 1.81, "Yb": 5.44}, "method": "Learned potentials made this structure. NEP89 quenched the two films, and PET-MAD relaxed them, and then, with every mass set to 25 u, melted the middle of the stack at 5000 K, held it at 3200 K for 4.5 ps, cooled it to 1400 K in 9 ps and then to 100 K, and relaxed it. r²SCAN in VASP at 420 eV (PAW, Γ point, dipole correction) then relaxed it for up to 12 steps, towards 0.12 eV/Å. Atoms tagged 0 stayed where the potentials put them, and those tagged 2 moved as one body. A threshold shift is the vacuum step of a blank, which is the same stack with a layer of HfO₂, less this stack's. The learned potential is poor for open 4f shells, so it melted Lu in place of Yb, and only the DFT relaxation tells the two apart. There Yb is trivalent, with its 4f electrons held in the core, so their levels are left out of the gap. Our DFT code has no PAW file of Eu, Gd or Yb with 4f in the core, so VASP calculated these cells. The undoped ones are our DFT code's.", "check_against_measurements": "This method missed its check: for six elements, differences between mean shifts were 0.32 V off, where 0.25 was allowed and predicting no change gives 0.44. That supports a large change's direction, and not its size. The other quantities are unchecked. No measured shift was compared for Yb.", "limits": "There is no silicon channel, gate metal or fixed charge, and the layer was put at the interface by hand. The potentials have no explicit long-range electrostatics. PET-MAD's energies favour large dipoles more than r²SCAN's do, so it probably exaggerates differences between layers. The slab's free faces can set its gap. The melt's height is fixed by an assumed volume for each oxide, which the added thickness mostly repeats.", "note": "This is one small glass. Its step scatters from glass to glass by 0.6 to 1.2 V, depending on the layer, so only the mean of many is a prediction. A state's shares are of its weight inside VASP's PAW spheres, and another division would give other shares.", "zero_of_the_shifts": "The blank only adds HfO₂ to HfO₂, which should shift nothing, yet its vacuum step lies 0.26 ± 0.05 V from that of the stack with no layer, for an unknown cause. So the zero of these shifts is unsure by about that much, and those from the blank were mostly more negative than the measured ones.", "threshold_shift_of_all_cells_V": {"mean": -0.277, "standard_error": 0.067, "cells": 126, "mean_from_the_stack_with_no_layer": -0.003}, "r2SCAN": {"vacuum_step_hafnia_less_silica_eV": -2.214, "slab_gap_eV": 3.362, "highest_filled_state_shares": {"O": 0.98, "Si": 0.0, "Hf": 0.0, "Yb": 0.01, "Mg": 0.0}, "lowest_empty_state_shares": {"O": 0.23, "Si": 0.0, "Hf": 0.75, "Yb": 0.02, "Mg": 0.0}, "threshold_shift_V": 0.373, "largest_force_left_eV_per_angstrom": 0.295, "dopants": {"Mg": {"effective_coordination_number": 3.7, "oxygen_bond_angstrom": 1.996, "share_of_its_oxygens_on_Si": 0.78, "share_of_its_oxygens_on_Hf": 0.56}, "Yb": {"effective_coordination_number": 5.13, "oxygen_bond_angstrom": 2.194, "share_of_its_oxygens_on_Si": 0.5, "share_of_its_oxygens_on_Hf": 0.7}}, "Si_O_Si_bridges": 36, "oxygens_on_one_Si": 24, "O_O_bonds": 0}, "structure_from_the_learned_potentials": {"cell_angstrom": [10.5, 10.5, 29.0], "elements": "O Si O Si O O Si Si O Si O Si O O O O Si O O O O Si Si O O O Si O O O O O Si O O O O Si O O O O Si O O Si Si Si O O O Si O O Si O O O O O O Si Si O O O O O Si Si Si Si O Hf O O Hf O O O Hf Hf O O O Hf O Hf O Hf O O Hf O O O O Hf O O O O O Hf Hf O O Hf Hf O O Hf Hf O Hf O O Hf O O O O O O O O Hf O Hf O Hf O O O O O O Hf O O O Hf Hf Hf Yb Yb Yb Yb Mg O O O O O O Yb O Yb O O Mg O O", "tags": "0011100001111100010101111001100101010111011010111111001101100000000000111122222221121211112122221211111121212222222221211112222111221212111121111111111111111111111", "positions_angstrom": [[10.264, 2.8, 5.47], [2.263, 7.018, 7.014], [9.314, 5.935, 13.891], [0.02, 9.065, 14.113], [2.599, 3.06, 10.523], [3.798, 2.827, 8.259], [10.419, 5.594, 7.51], [8.931, 3.667, 5.979], [3.517, 6.931, 6.011], [8.644, 4.465, 16.841], [4.205, 0.834, 10.019], [3.973, 2.463, 9.875], [8.371, 3.935, 11.952], [2.655, 2.114, 13.532], [2.628, 7.058, 8.595], [5.298, 7.05, 7.835], [6.586, 6.3, 8.427], [1.222, 8.228, 13.499], [7.691, 7.498, 8.492], [8.879, 6.813, 10.762], [1.378, 5.684, 6.831], [1.745, 4.177, 11.31], [4.367, 9.814, 17.302], [9.052, 2.415, 9.891], [0.798, 0.199, 11.123], [4.754, 1.205, 6.318], [3.985, 2.627, 6.655], [6.732, 0.276, 10.846], [10.479, 2.963, 14.493], [5.816, 10.239, 8.288], [1.142, 0.468, 6.1], [8.626, 0.952, 16.64], [9.658, 3.0, 8.54], [6.782, 8.858, 13.203], [2.437, 2.69, 6.106], [6.802, 7.1, 19.021], [10.167, 6.987, 8.286], [4.859, 7.698, 11.664], [1.503, 5.506, 10.414], [9.265, 9.169, 13.058], [7.506, 3.908, 5.192], [1.351, 8.202, 10.528], [5.479, 10.308, 9.903], [3.308, 9.922, 7.41], [0.398, 3.273, 11.656], [5.055, 7.336, 6.248], [0.58, 9.585, 10.028], [9.066, 7.588, 9.364], [6.276, 5.628, 9.805], [9.18, 1.502, 12.396], [9.503, 9.107, 9.791], [10.239, 6.409, 15.14], [1.452, 8.335, 6.506], [1.031, 9.946, 8.507], [2.231, 6.931, 10.132], [5.094, 3.035, 10.903], [5.306, 8.948, 6.024], [3.522, 6.844, 11.175], [6.037, 6.665, 12.132], [5.923, 6.235, 5.382], [10.247, 4.506, 8.692], [1.723, 9.815, 7.085], [6.281, 4.722, 5.954], [6.855, 5.044, 7.443], [4.933, 3.802, 6.026], [8.547, 2.899, 7.362], [9.44, 5.187, 6.289], [0.447, 2.175, 7.955], [0.943, 2.064, 6.385], [4.836, 10.209, 6.983], [3.768, 6.765, 17.097], [9.356, 2.782, 11.419], [2.249, 4.763, 12.739], [2.209, 0.924, 19.34], [0.596, 6.483, 23.744], [0.591, 8.925, 23.806], [9.346, 2.537, 23.383], [2.342, 6.532, 21.785], [4.092, 6.482, 23.742], [2.343, 1.285, 21.801], [2.342, 7.778, 23.374], [7.718, 0.049, 12.532], [3.942, 4.187, 14.968], [9.342, 9.257, 21.992], [7.513, 9.924, 20.167], [5.845, 2.537, 23.383], [2.393, 2.883, 19.103], [1.99, 3.658, 14.671], [0.604, 10.484, 20.187], [2.289, 4.78, 19.342], [5.84, 6.536, 21.785], [4.147, 0.43, 20.122], [0.595, 5.12, 22.267], [2.343, 4.003, 21.986], [7.594, 8.925, 23.807], [0.593, 3.682, 23.802], [0.528, 0.993, 17.922], [9.343, 7.781, 23.376], [3.768, 7.112, 15.489], [5.662, 3.075, 19.108], [7.761, 4.813, 20.13], [6.109, 4.066, 13.635], [4.255, 8.21, 13.113], [5.967, 1.243, 19.662], [4.093, 10.372, 22.283], [3.003, 10.46, 17.766], [9.346, 6.533, 21.788], [0.116, 1.552, 16.038], [7.594, 10.373, 22.286], [5.845, 4.008, 21.988], [7.594, 1.24, 23.76], [2.344, 2.535, 23.384], [0.593, 10.372, 22.284], [9.347, 4.003, 21.984], [7.596, 5.119, 22.265], [0.596, 1.238, 23.76], [4.091, 8.923, 23.804], [8.086, 7.986, 20.16], [4.094, 1.237, 23.759], [10.005, 8.036, 15.361], [4.88, 5.564, 17.362], [8.111, 1.881, 19.481], [9.092, 8.417, 18.598], [5.844, 9.261, 21.996], [7.597, 3.682, 23.798], [5.844, 1.289, 21.801], [5.842, 7.779, 23.374], [1.77, 2.599, 16.279], [9.194, 3.508, 19.824], [8.036, 3.818, 15.518], [4.093, 5.119, 22.267], [2.342, 9.258, 21.993], [7.084, 9.107, 15.982], [9.344, 1.284, 21.802], [2.463, 6.16, 17.857], [7.591, 6.485, 23.738], [6.522, 6.584, 15.301], [5.572, 8.296, 14.736], [0.432, 4.735, 20.12], [4.388, 8.2, 17.678], [4.093, 3.68, 23.8], [5.885, 4.521, 15.598], [5.893, 5.05, 19.145], [6.757, 0.692, 16.015], [2.644, 6.778, 13.612], [9.368, 0.158, 18.866], [6.353, 4.559, 11.487], [4.797, 2.369, 13.822], [8.921, 3.96, 13.836], [1.201, 5.751, 15.053], [9.577, 3.632, 17.832], [4.707, 9.965, 15.69], [6.638, 0.954, 13.943], [4.101, 5.191, 20.1], [0.393, 0.082, 14.605], [8.154, 7.231, 12.608], [5.718, 0.175, 17.872], [7.762, 7.412, 17.026], [9.428, 5.9, 16.515], [5.108, 8.837, 10.548], [0.969, 1.258, 12.712], [5.699, 2.438, 15.884], [7.25, 4.997, 17.479]]}, "structure_after_r2SCAN": {"cell_angstrom": [10.5, 10.5, 29.0], "elements": "O Si O Si O O Si Si O Si O Si O O O O Si O O O O Si Si O O O Si O O O O O Si O O O O Si O O O O Si O O Si Si Si O O O Si O O Si O O O O O O Si Si O O O O O Si Si Si Si O Hf O O Hf O O O Hf Hf O O O Hf O Hf O Hf O O Hf O O O O Hf O O O O O Hf Hf O O Hf Hf O O Hf Hf O Hf O O Hf O O O O O O O O Hf O Hf O Hf O O O O O O Hf O O O Hf Hf Hf Yb Yb Yb Yb Mg O O O O O O Yb O Yb O O Mg O O", "tags": "0011100001111100010101111001100101010111011010111111001101100000000000111122222221121211112122221211111121212222222221211112222111221212111121111111111111111111111", "positions_angstrom": [[10.264, 2.8, 5.47], [2.263, 7.018, 7.014], [9.123, 6.057, 13.842], [-0.104, 9.179, 14.01], [2.471, 3.102, 10.454], [3.798, 2.827, 8.259], [10.419, 5.594, 7.51], [8.931, 3.667, 5.979], [3.517, 6.931, 6.011], [8.418, 4.687, 16.817], [4.145, 0.869, 10.011], [3.874, 2.49, 9.884], [8.231, 3.942, 11.932], [2.511, 2.275, 13.436], [2.628, 7.058, 8.595], [5.298, 7.05, 7.835], [6.586, 6.3, 8.427], [1.106, 8.34, 13.424], [7.691, 7.498, 8.492], [8.845, 6.835, 10.762], [1.378, 5.684, 6.831], [1.632, 4.224, 11.259], [4.127, 10.086, 17.179], [9.012, 2.435, 9.884], [0.75, 0.237, 11.084], [4.754, 1.205, 6.318], [3.985, 2.627, 6.655], [6.659, 0.335, 10.821], [10.277, 3.184, 14.504], [5.816, 10.239, 8.288], [1.142, 0.468, 6.1], [8.437, 1.147, 16.516], [9.658, 3.0, 8.54], [6.637, 8.999, 13.165], [2.437, 2.69, 6.106], [6.639, 7.404, 18.911], [10.167, 6.987, 8.286], [4.762, 7.759, 11.62], [1.399, 5.553, 10.372], [9.127, 9.274, 12.977], [7.506, 3.908, 5.192], [1.312, 8.23, 10.52], [5.418, 10.343, 9.875], [3.308, 9.922, 7.41], [0.295, 3.331, 11.643], [5.055, 7.336, 6.248], [0.54, 9.606, 10.008], [9.063, 7.592, 9.355], [6.228, 5.62, 9.784], [9.101, 1.535, 12.393], [9.477, 9.12, 9.756], [10.068, 6.545, 15.071], [1.452, 8.335, 6.506], [1.031, 9.946, 8.507], [2.17, 6.952, 10.108], [4.912, 3.064, 11.031], [5.306, 8.948, 6.024], [3.454, 6.851, 11.155], [5.962, 6.76, 12.08], [5.923, 6.235, 5.382], [10.247, 4.506, 8.692], [1.723, 9.815, 7.085], [6.281, 4.722, 5.954], [6.855, 5.044, 7.443], [4.933, 3.802, 6.026], [8.547, 2.899, 7.362], [9.44, 5.187, 6.289], [0.447, 2.175, 7.955], [0.943, 2.064, 6.385], [4.836, 10.209, 6.983], [3.542, 7.039, 17.01], [9.262, 2.817, 11.416], [2.13, 4.844, 12.678], [1.932, 1.271, 19.141], [0.318, 6.956, 23.586], [0.313, 9.397, 23.648], [9.068, 3.009, 23.225], [2.064, 7.005, 21.627], [3.814, 6.954, 23.584], [2.065, 1.757, 21.643], [2.064, 8.251, 23.216], [7.586, 0.153, 12.519], [3.751, 4.413, 14.889], [9.064, 9.73, 21.834], [7.246, 10.304, 20.028], [5.567, 3.009, 23.225], [2.094, 3.239, 18.953], [1.819, 3.807, 14.589], [0.307, 10.941, 20.064], [2.016, 5.118, 19.26], [5.562, 7.009, 21.627], [3.864, 0.828, 19.994], [0.317, 5.592, 22.109], [2.065, 4.475, 21.828], [7.316, 9.398, 23.649], [0.316, 4.154, 23.644], [0.289, 1.284, 17.79], [9.065, 8.253, 23.218], [3.557, 7.347, 15.402], [5.347, 3.417, 18.938], [7.484, 5.091, 20.024], [5.976, 4.251, 13.616], [4.127, 8.311, 13.036], [5.679, 1.602, 19.496], [3.815, 10.844, 22.125], [2.758, 10.736, 17.647], [9.068, 7.005, 21.63], [-0.018, 1.683, 15.87], [7.316, 10.845, 22.128], [5.567, 4.48, 21.83], [7.316, 1.712, 23.602], [2.066, 3.007, 23.226], [0.315, 10.844, 22.126], [9.069, 4.475, 21.826], [7.319, 5.592, 22.107], [0.319, 1.71, 23.602], [3.813, 9.396, 23.646], [7.855, 8.387, 20.028], [3.816, 1.71, 23.601], [9.857, 8.179, 15.264], [4.659, 5.847, 17.28], [7.785, 2.223, 19.333], [8.864, 8.785, 18.478], [5.566, 9.734, 21.838], [7.319, 4.154, 23.64], [5.566, 1.761, 21.643], [5.564, 8.252, 23.216], [1.696, 2.589, 16.082], [8.927, 3.784, 19.794], [7.808, 3.99, 15.519], [3.815, 5.591, 22.109], [2.064, 9.73, 21.835], [6.861, 9.334, 15.924], [9.066, 1.756, 21.644], [2.221, 6.446, 17.756], [7.314, 6.957, 23.58], [6.312, 6.796, 15.246], [5.381, 8.488, 14.678], [0.156, 5.124, 20.015], [4.152, 8.478, 17.586], [3.815, 4.152, 23.642], [5.666, 4.725, 15.551], [5.641, 5.363, 19.049], [6.556, 0.913, 15.912], [2.504, 6.882, 13.535], [9.072, 0.516, 18.666], [6.235, 4.616, 11.483], [4.628, 2.568, 13.692], [8.675, 4.101, 13.826], [1.029, 5.876, 14.968], [9.344, 3.903, 17.85], [4.504, 10.189, 15.57], [6.483, 1.129, 13.863], [3.842, 5.565, 19.981], [0.268, 0.201, 14.49], [8.032, 7.367, 12.54], [5.462, 0.472, 17.755], [7.599, 7.649, 16.923], [9.24, 6.09, 16.449], [5.023, 8.878, 10.495], [0.94, 1.303, 12.619], [5.479, 2.635, 15.778], [7.026, 5.28, 17.413]]}, "run_times": ["melt and quench of 2 cells with the learned potential PET-MAD, 64 runs (163 atoms): 2,110 to 5,695 s each on 4 vCPUs (AMD EPYC, Intel Xeon).", "r²SCAN relaxation in VASP, 128 runs (163 atoms): 940 to 15,876 s each on 16 vCPUs (AMD EPYC, Intel Xeon).", "HSE06 single point in VASP, 4 runs (163 atoms): 1,570 to 2,206 s each on 16 vCPUs (AMD EPYC)."]}